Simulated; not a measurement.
{"fragment": "SiI2CH3", "formula": "SiCH3I2", "face": "Ti₅Si₃(0001)", "about": "Part of a network of reactions for the thermal atomic layer deposition of Ti5Si3 on itself. The slab was cut from the crystal at rev-vdW-DF2's lattice (a = 7.444, c = 5.105 Å), and is 7.7 Å thick, with its lowest 53% of atoms held and Si and Ti outermost. In rev-vdW-DF2 it had the lowest surface energy of 13 endings of 3 low-index faces that aren't polar, each in its smallest cell, at chemical potentials midway between those of the film's equilibria with its two neighbouring solids. It's a magnet in rev-vdW-DF2, with up to 0.3 μB on an atom, and the learned potentials that proposed its structures take no spin. In rev-vdW-DF2's tests of this slab with Cl, CO and an adatom, a finer k-mesh than the energies' moved an energy of adsorption by up to 0.005 eV (0.2%), and more held layers by 0.08 eV (3.8%), where the percentages are of those energies' mean size. The moments lie in the slab's held underside, and the calculated crystal has none. They vary by a few μB a cell with the method and the k-mesh, at little cost in energy. r²SCAN+rVV10 would make the clean slab a stronger magnet, and 10 meV an atom lower than without spin, but that state isn't used.", "method": "Plane-wave PAW DFT. rev-vdW-DF2 made the structures and vibrations, from starts that learned potentials proposed, and r²SCAN+rVV10, optB88-vdW and RPBE are single points on those structures. optB88-vdW is close kin to rev-vdW-DF2, so their agreement shows little, and RPBE has no dispersion, so it binds large fragments too weakly. A star marks what is adsorbed. Each fragment is alone in its cell on a clean face, where a film that grows is crowded and rough. Energies are electronic, with no zero-point energy unless they say so. The slab is Ti54Si36, with its lowest 48 atoms held, in a cell of 1.44 nm² by 25 Å, with a dipole correction. Its k-mesh is 2×2 shifted for structures and 3×3 shifted for energies, which are extrapolated from a Gaussian smearing of 0.2 eV. Each energy had a search for lower electronic states. rev-vdW-DF2's also tested for a magnet, and the other methods have spin only where it found one. Free molecules and solids were relaxed in rev-vdW-DF2 too, in cells and meshes of their own, and each method has one cutoff for them and the slab. Atoms count as bonded within 1.22 times the sum of their covalent radii plus 0.1 Å, and hollows of different stacking aren't told apart. Wavenumbers are with the slab held still, so by the reduced mass the stretch of a bond to one of its atoms is too low, by up to about half where that atom is much the lighter.", "search": "The learned potential PET-MAD relaxed 112 starts, which were made by docking it at random sites. It then tried 64 changes to the lowest. Another learned potential relaxed 144 more starts. DFT relaxed 3 of the proposed structures.", "known_errors": ["Against 9 binding energies of H, O and small molecules on Ru, Rh and Ir, derived from measurements, the mean absolute error was 0.33 eV (29% of the mean size) in rev-vdW-DF2, 0.49 (43%) in r²SCAN+rVV10, 0.33 (29%) in optB88-vdW and 0.29 (25%) in RPBE. In rev-vdW-DF2, all of them were too strong. RPBE's error is mostly that of NH₃ and two alkanes, which it binds too weakly or not at all. In rev-vdW-DF2, 7 differences between them of over 0.2 eV (0.61 on average) were 25% off, and 100% had the right sign. So rev-vdW-DF2 missed our pass mark (0.2 eV and 25%, with differences under 50% off and 85% right in sign). Trends between faces are barely tested. No measured case had a halogen, a precursor or a large ligand, or was on Mo or a compound.", "A random 75 early fragments were searched again, about three times as hard and from another seed. In rev-vdW-DF2 that found a state over 0.1 eV lower (3% of a mean formation energy) in 6 of them, by at most 0.8 eV. The larger ones among them had had about 50 to 65 starts on PET-MAD, where later ones have 112."], "first_starts_that_became_something_else_on_PET-MAD": {"SiICH3* + I*": 41, "SiCH3* + 2 I*": 25}, "formation_energy_eV": {"reaction": "CH4(g) + SiH4(g) + 2 HI(g) → SiI2CH3* + 3.5 H2(g)", "rev-vdW-DF2": -4.21, "r²SCAN+rVV10": -4.31, "optB88-vdW": -4.15, "RPBE": -2.56, "range": "1.75 eV, 46% of their mean size (0.16 eV without RPBE)", "signs": "agree"}, "in_rev-vdW-DF2": {"bonded": "Si to 3 Ti; I to 1 Ti (×2)", "bonds_to_the_slab_Å": {"Si5–Ti(s)": [2.56, 2.63, 2.64], "I6–Ti(s)": [2.91], "I7–Ti(s)": [2.91]}, "own_bonds_Å": {"C1–H2": 1.1, "C1–H3": 1.1, "C1–H4": 1.12, "C1–Si5": 1.91, "Si5–I6": 2.61, "Si5–I7": 2.61}, "bader_charge_e": -0.81, "bader_charges_e": {"C1": -0.74, "H2": 0.05, "H3": 0.05, "H4": -0.02, "Si5": 0.72, "I6": -0.43, "I7": -0.43}, "work_function_eV": {"clean": 4.54, "with_it": 4.39}, "d_band_centre_of_the_bonded_atoms_when_clean_eV": 0.95, "moment_of_the_cell_μB": {"clean": 2.07, "with_it": 1.96}, "largest_move_of_a_slab_atom_Å": 0.14, "wavenumbers_cm-1": "39 45 56 74 89 99 143 190 198 219 272 305 642 746 771 1273 1320 1407 2714 2976 3043", "structure_Å": "C1 0.00 0.00 2.56; H2 -0.36 0.84 3.17; H3 0.54 -0.73 3.18; H4 0.78 0.44 1.88; Si5 -1.47 -0.86 1.70; I6 -3.57 0.23 2.82; I7 -1.57 -3.22 2.82; Ti(s) -1.60 -2.81 -0.06; Ti(s) -3.23 0.00 -0.06; Ti(s) 0.04 0.01 -0.16"}, "doubts": ["Some of these results are doubtful; see the notes after them."], "notes_on_the_results": {"doubts": ["It has no spin in r²SCAN+rVV10, which would make the slab a stronger magnet. Its energy includes rev-vdW-DF2's change with spin less the clean slab's, of -0.01 eV.", "It had the program's warning on its electronic state: unconfirmed state."]}, "run_times": ["a search for a fragment's poses with the learned potential PET-MAD (97 atoms): 637 s on 16 vCPUs (Intel Xeon).", "relaxations with a learned potential, and not DFT (97 atoms): 34 s on one shared H100.", "rev-vdW-DF2 relaxation of a slab, 4 runs (90 to 97 atoms): 360 to 1,121 s each on 16 vCPUs (AMD EPYC, Intel Xeon).", "rev-vdW-DF2 single point on a slab, with a search for lower electronic states, 5 runs (90 to 97 atoms): 38 to 9,352 s each on 16 vCPUs (AMD EPYC, Intel Xeon).", "r²SCAN+rVV10 single point on a slab, with a search for lower electronic states, 2 runs (90 to 97 atoms): 188 to 334 s each on 16 vCPUs (AMD EPYC, Intel Xeon).", "optB88-vdW single point on a slab, with a search for lower electronic states, 2 runs (90 to 97 atoms): 889 to 1,611 s each on 16 vCPUs (AMD EPYC, Intel Xeon).", "RPBE single point on a slab, with a search for lower electronic states, 2 runs (90 to 97 atoms): 1,175 to 2,467 s each on 16 vCPUs (AMD EPYC, Intel Xeon).", "rev-vdW-DF2 force constants of an adsorbate by finite differences in the DFT code, 2 runs (97 atoms): 858 to 2,192 s each on 16 vCPUs (AMD EPYC, Intel Xeon)."]}